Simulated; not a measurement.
{"material": "amorphous Si₇₂P₂₈ oxide", "nominal_atomic_percent": {"O": 68.15, "P": 8.92, "Si": 22.93}, "how_its_cells_were_made": "The learned potential PET-MAD-S 1.6 cooled 6 melts of about 100 atoms (starting temperature 4200 to 4500 K) at 92 to 99 K/ps, with its pressure corrected to DFT's, to 45% of their starting temperature, and then to 300 K in a few ps. VASP, in r²SCAN+rVV10 without spin, then relaxed each glass's atoms and volume at 0 K. Springs kept the hot anions from pairing. So fast a quench leaves more disorder than a real glass has, and the composition may really crystallise or unmix.", "cell": "Number 3 of 6. One cell's values scatter about the glass's.", "atoms_in_the_cell": {"O": 66, "P": 8, "Si": 23}, "structure": {"method": "A learned potential's quench, last relaxed in r²SCAN+rVV10 by our DFT code.", "cubic_cell_side_angstrom": 11.045, "positions_angstrom": {"O": [[8.14, 6.48, 8.38], [2.92, 3.72, 3.19], [3.92, 2.91, 5.45], [3.21, 2.6, 0.8], [5.72, 7.13, 5.66], [0.15, 6.55, 5.7], [8.24, 7.59, 1.42], [7.35, 2.64, 2.67], [8.38, 10.01, 0.29], [4.07, 5.33, 9.83], [5.31, 9.6, 4.7], [8.46, 0.01, 7.29], [0.8, 3.58, 1.57], [1.24, 0.2, 8.86], [10.22, 8.86, 4.95], [9.06, 0.81, 1.74], [2.7, 5.15, 1.0], [0.28, 3.74, 5.46], [9.3, 3.21, 0.95], [7.4, 5.2, 2.17], [5.13, 2.31, 10.27], [9.96, 9.28, 2.66], [7.67, 9.74, 2.88], [6.36, 4.86, 8.93], [5.15, 1.08, 1.48], [3.66, 8.75, 1.86], [10.67, 5.02, 7.71], [4.03, 0.25, 5.96], [5.98, 10.04, 6.97], [5.43, 3.65, 1.2], [8.68, 4.03, 8.93], [2.83, 9.14, 8.42], [1.09, 8.72, 6.78], [10.99, 2.48, 8.34], [4.9, 6.61, 0.94], [9.82, 2.76, 3.46], [4.8, 2.03, 7.73], [1.05, 8.64, 1.66], [9.66, 7.85, 9.89], [5.49, 4.2, 3.75], [7.81, 8.45, 4.87], [3.88, 0.23, 9.32], [9.65, 8.05, 7.34], [2.64, 7.42, 10.91], [1.88, 6.76, 8.26], [5.75, 7.62, 3.15], [6.38, 0.86, 5.26], [0.94, 10.88, 2.93], [7.9, 5.61, 10.73], [6.11, 8.96, 0.91], [3.34, 7.75, 6.45], [9.03, 10.98, 4.68], [2.34, 9.99, 10.9], [4.56, 5.52, 7.4], [10.81, 10.5, 0.69], [2.18, 1.79, 7.06], [10.93, 4.32, 10.25], [9.1, 2.2, 5.94], [9.2, 4.75, 5.39], [6.51, 0.37, 9.07], [7.73, 8.96, 8.62], [5.48, 7.29, 9.03], [10.91, 0.5, 6.6], [9.45, 0.95, 10.22], [3.64, 5.51, 5.01], [9.98, 5.6, 1.35]], "P": [[5.5, 10.81, 5.66], [7.82, 5.25, 9.27], [9.42, 0.12, 0.37], [4.76, 2.28, 0.75], [2.24, 7.99, 7.56], [8.89, 7.93, 8.66], [5.09, 5.91, 8.81], [0.22, 9.9, 2.14]], "Si": [[2.53, 10.43, 9.37], [10.57, 4.19, 0.78], [10.78, 8.05, 6.15], [3.99, 4.07, 4.34], [7.64, 9.1, 1.42], [2.44, 8.72, 0.81], [8.42, 6.03, 1.23], [8.86, 2.33, 2.24], [10.39, 3.88, 8.81], [2.4, 3.73, 1.67], [5.1, 8.02, 1.74], [9.36, 0.61, 6.09], [6.24, 8.23, 4.57], [9.8, 3.26, 4.98], [3.58, 6.15, 0.14], [0.79, 1.24, 7.7], [10.66, 5.1, 6.1], [7.2, 10.4, 8.01], [8.92, 9.47, 4.05], [6.43, 3.94, 2.48], [3.71, 1.77, 6.54], [5.11, 1.2, 9.08], [4.31, 6.5, 6.08]]}}, "density": {"method": "The volume that VASP's r²SCAN+rVV10 gave after the learned potential's quench.", "known_error": "It was 4% from the measured density (root mean square) in 45 oxide glasses and dense films.", "g_per_cm3": 2.4}, "thermal_conductivity": {"method": "Calculated by the harmonic theory of Allen and Feldman, in r²SCAN+rVV10 without spin, by our plane-wave PAW DFT code. That relaxed the cell's atoms again at its volume, to 0.003 eV/Å, and found its force constants by perturbation theory, at 500 eV and Γ. They were interpolated to 4×4×4 wavevectors, with the long-ranged forces of the Born charges. A mode's diffusivity sums its couplings to the others by the heat flux, and we gave that sum's delta function a Gaussian's standard deviation of 1.6 meV, which is four spacings of the lower half of the modes. The modes have Bose–Einstein statistics, and the structure is frozen at every temperature. Anharmonicity, the long free paths of sound waves, any electrons' heat and a film's interfaces are left out.", "known_error": "It usually reads low, and it failed its check on films. For about 55 bulk oxide glasses at room temperature, it gave a median 0.8 of the measured value, and 0.65 to 1.1 for eight in ten. About a quarter of those were measured as diffusivities, which we multiplied by our own heat capacities. For 19 oxide and nitride films the median was 0.8 too, but that range was 0.5 to 1.6, and it predicted the changes between one laboratory's films no better than assuming none. In–Zn and In–Ga–Zn oxides read 0.45 to 0.75, and no oxide of Hf or Zr could be checked. Other temperatures are nearly unchecked, and the cold values can be much lower still, as Si₃N₄'s was at 100 K.", "at_300_k_w_per_m_k": 0.868, "along_x_y_and_z_at_300_k_w_per_m_k": [0.933, 0.827, 0.844], "by_temperature_w_per_m_k": {"100 K": 0.426, "150 K": 0.595, "200 K": 0.715, "250 K": 0.802, "300 K": 0.868, "400 K": 0.958, "500 K": 1.02, "600 K": 1.05}}, "dielectric_response": {"method": "Perturbation theory in r²SCAN+rVV10 by our DFT code, on a shifted 2×2×2 mesh, with the ions' part from the harmonic modes at Γ. One soft mode can dominate that part in a cell.", "known_error": "These weren't themselves checked against measurements. In 356 oxide cells both constants were a median 2% above those of a method in VASP, whose static constant erred by about 25% against measured oxides. That one was 1.6 to 1.8 times too high for five of nine films with much La or Zr, and only 0.4 to 0.6 of the four highest measured constants, those of Nb₂O₅, SrTa₂O₆, LaLuO₃ and a bismuth borate.", "electronic_dielectric_constant": 2.25, "static_dielectric_constant": 4.23, "mean_born_charges_e": {"O": -1.56, "P": 3.36, "Si": 3.32}}, "run_times": ["r²SCAN+rVV10 relaxation, perturbation theory with a field and Allen–Feldman sums in our DFT code (97 atoms): 440 s on 16 vCPUs (AMD EPYC)."]}